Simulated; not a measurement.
{"formula": "BaAuIn", "space_group": "P-62m", "property": "electric field gradients and quadrupole couplings", "method": {"name": "r²SCAN", "program": "dft", "known_error": "These runs use's own PAW data, which differ from the ground state's."}, "notes": ["The gradients are for atoms at rest. Vzz is the tensor's principal value of largest size. A coupling is the size of eQVzz/h, for the isotope's tabulated quadrupole moment Q (Stone, IAEA, INDC(NDS)-0833, 2021). A site's number counts its element's sites in the structure's order.", "Spin–orbit coupling is left out, which can move the gradients at and beside Au and In. In our tests it moved some heavy elements' by next to nothing, and Bi's in Bi₂Se₃ by over half."], "caution": "Some of these results are doubtful; see the notes after them.", "structure": {"cell": {"a": 8.207, "c": 4.528}, "sites": [["Ba", "3f", 0.419, 0, 0], ["Au", "1a", 0, 0, 0], ["Au", "2d", "1/3", "2/3", 0.5], ["In", "3g", 0.773, 0, 0.5]], "relaxed_in": "r²SCAN", "starting_structure": "a calculated one from the Open Quantum Materials Database"}, "values": {"sites": {"Ba": {"Vzz_1e21_V_per_m2": 7.09, "asymmetry": 0.43, "isotope": "137Ba", "quadrupole_coupling_size_MHz": 40.4, "highest_NQR_line_MHz": 20.9}, "Au1": {"Vzz_1e21_V_per_m2": -11.6, "asymmetry": 0.0, "Vzz_axis": "along c", "isotope": "197Au", "quadrupole_coupling_size_MHz": 153, "highest_NQR_line_MHz": 76.5}, "Au2": {"Vzz_1e21_V_per_m2": 30.5, "asymmetry": 0.0, "Vzz_axis": "along c", "isotope": "197Au", "quadrupole_coupling_size_MHz": 403, "highest_NQR_line_MHz": 202}, "In": {"Vzz_1e21_V_per_m2": -3.18, "asymmetry": 0.08, "isotope": "115In", "quadrupole_coupling_size_MHz": 59.3, "highest_NQR_line_MHz": 9.87}}}, "ground_state": {"method": "r²SCAN", "program": "dft", "energy_above_hull_meV_per_atom": 38, "magnetic_order": "none"}, "notes_on_the_results": {"notes": ["By Löwdin's projections in the DFT code, Au1's d orbitals hold 9.61 electrons, and dxy + dx²−y² − (dxz + dyz)/2 − dz² is +0.06, with z along the axis of Vzz; Au2's d orbitals hold 9.69 electrons, and dxy + dx²−y² − (dxz + dyz)/2 − dz² is +0.02, with z along the axis of Vzz. These counts move charge from anions to cations, so they compare only between sites with like neighbours, and to about 0.03 electron. A positive imbalance makes Vzz more positive, but uneven p orbitals, which aren't counted, often outweigh it.", "The gradient at Au1 and Au2 is less sure than the known error says. Those of linear gold(I) were 11 to 38% too small, and those of square-planar gold(III) up to 1.9 mm/s off, most of all where the measured one is near zero.", "At Ba and In, a coarser mesh of k-points may change the gradient by up to a quarter, or by 0.04 × 10²¹ V/m² where it is small.", "The remaining notes are on the crystal's structure and ground state.", "Another structure of this formula, one built by analogy with a form of SrAuIn, in space group Pnma, lies 18 meV per atom below the crystal."]}, "run_times": {"this_property": ["r²SCAN single point with electric field gradients (9 atoms, 1,800 k-points): 87 s on 4 vCPUs (Intel Xeon).", "r²SCAN single point with electric field gradients on a coarser k-mesh as a check (9 atoms, 896 k-points): 67 s on 4 vCPUs (Intel Xeon).", "r²SCAN single point (9 atoms, 396 k-points): 33 s on 4 vCPUs (AMD EPYC).", "Together these used 12 vCPU-minutes."]}}